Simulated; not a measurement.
{"step": "CH3CH(CH3)O* → CH3C(CH3)O* + H*", "face": "TiN(100)", "about": "Part of a network of reactions for the thermal atomic layer deposition of TiN on itself. The slab was cut from the crystal at rev-vdW-DF2's lattice (a = 4.230 Å), and is 6.4 Å thick, with its lowest 50% of atoms held and N and Ti outermost. In rev-vdW-DF2 it had the lowest surface energy of 6 endings with the film's own formula, of 6 low-index faces that aren't polar, each in its smallest cell. In rev-vdW-DF2's tests of this slab with Cl, CO and an adatom, a finer k-mesh than the energies' moved an energy of adsorption by up to 0.03 eV (1.4%), a wider cell (where the site was the same) by 0.010 eV (0.5%), and more held layers by 0.12 eV (6.2%), where the percentages are of those energies' mean size. Its low work function can bring the program's warning of density in the vacuum, but 7.5 Å more vacuum moved the energies of NH₃, NH₂ and Br by under 0.001 eV (0.1% of their binding). Vibrations are taken on a rigid slab, so by the reduced mass the stretch of a bond to one of its N, other than H's, can be a quarter or more too low.", "method": "Plane-wave PAW DFT in our DFT code. rev-vdW-DF2 made the structures and vibrations, from starts that learned potentials proposed, and r²SCAN+rVV10, optB88-vdW and RPBE are single points on those structures. optB88-vdW is close kin to rev-vdW-DF2, so their agreement shows little, and RPBE has no dispersion, so it binds large fragments too weakly. A star marks what is adsorbed. Each fragment is alone in its cell on a clean face, where a film that grows is crowded and rough. Energies are electronic, with no zero-point energy unless they say so. The slab is Ti48N48, with its lowest 48 atoms held, in a cell of 1.07 nm² by 25 Å, with a dipole correction. Its k-mesh is 2×2 shifted for structures and 3×3 for energies, which are extrapolated from a Gaussian smearing of 0.2 eV. Each energy had a search for lower electronic states. rev-vdW-DF2's also tested for a magnet, and the other methods have spin only where it found one. Wavenumbers are with the slab held still, so by the reduced mass the stretch of a bond to one of its atoms is too low, by up to about half where that atom is much the lighter. Reactants and products are each at their lowest found, and apart, from runs that aren't among those timed here. Atoms count as bonded within 1.22 times the sum of their covalent radii plus 0.1 Å, and hollows of different stacking aren't told apart.", "search": "The learned potential PET-MAD began 18 scans and 40 guesses with the bonds half made, and refined the lowest, which it also tried at 24 other places. Another learned potential climbed from 32 copies of the lowest tops. DFT tried 1 of the lowest paths, and a lower one may exist. Moves between sites and conformers are taken to be faster than the step. One calculator jumped between all these structures, which is the likely cause of any warning on its trajectory's energy.", "known_errors": ["Against 15 barriers of small molecules on Ru, Rh, Ir and NiAl, derived from measurements (three are those of functionals that match molecular beams, one of them RPBE), the mean absolute error was 0.41 eV (46% of the mean size) in rev-vdW-DF2, 0.50 (55%) in r²SCAN+rVV10, 0.35 (39%) in optB88-vdW and 0.16 (18%) in RPBE. On average rev-vdW-DF2 put the 7 from the gas 0.56 eV (77%) too low, the 5 splittings on the surface 0.29 eV (31%) too low and the 3 recombinations 0.28 eV (22%) too high. In rev-vdW-DF2, 29 differences between them of over 0.2 eV (0.87 on average) were 58% off, and 86% had the right sign. So rev-vdW-DF2 missed our pass mark (0.2 eV and 25%, with differences under 50% off and 85% right in sign). RPBE met it. Trends between faces are barely tested. No measured case had a halogen, a precursor or a large ligand, or was on Mo or a silicide.", "A random 162 steps were searched again on PET-MAD alone, about three times as hard and from another seed. In rev-vdW-DF2 its top was over 0.1 eV lower (about 14% of a typical barrier) in 24, and that much higher in 11. Only 10 of the lower ones were converged saddles that lead to the products, and those were at most 0.5 eV lower.", "As a test of the program alone, VASP made r²SCAN+rVV10 single points on the same structures for 1099 steps of smaller fragments without spin. Its barriers differed from our DFT code's by a mean 0.004 eV (0.6% of their mean size), and by at most 0.03."], "outcome": "The top is a saddle that was converged on DFT's forces, with a negative curvature along its mode. DFT relaxations from its two sides gave the structures before and after it. Those could stop at 0.05 eV/Å, so either may be a shelf and no true minimum.", "top_above_the_reactants_eV": {"rev-vdW-DF2": 1.33, "r²SCAN+rVV10": 1.38, "optB88-vdW": 1.32, "RPBE": 1.41, "range": "0.09 eV, 7% of their mean size (0.06 eV without RPBE)"}, "reaction_energy_eV": {"rev-vdW-DF2": 1.31, "r²SCAN+rVV10": 1.14, "optB88-vdW": 1.21, "RPBE": 1.56, "range": "0.42 eV, 32% of their mean size (0.17 eV without RPBE)", "signs": "agree"}, "rates": {"about": "By transition-state theory, at kT/h over the highest in free energy of the top and the two sides, with no tunnelling, diffusion or count of equivalent paths. Where two fragments meet, a constant is per site, and is to be multiplied by both coverages. The adsorbate's atoms vibrate harmonically on a rigid slab, with imaginary modes and those under 50 cm⁻¹ raised to that, which understates the entropy of what is loosely bound.", "°C": [200, 300, 400], "forward": {"rev-vdW-DF2_zero_point_change_to_the_top_eV": -0.18, "rev-vdW-DF2_prefactor_over_the_top_at_300_°C_per_s": "1.6e+13", "log10_rate_constant_per_s": {"rev-vdW-DF2": [0.1, 2.3, 3.9], "r²SCAN+rVV10": [0.2, 2.6, 4.3], "optB88-vdW": [0.9, 3.2, 4.7], "RPBE": [-2.5, 0.2, 2.1], "range": [3.4, 3.0, 2.6], "range_without_RPBE": [0.8, 0.9, 0.8]}}, "backward": {"rev-vdW-DF2_zero_point_change_to_the_top_eV": 0.01, "rev-vdW-DF2_prefactor_over_the_top_at_300_°C_per_s": "1.0e+14", "log10_rate_constant_per_s": {"rev-vdW-DF2": [13.0, 13.1, 13.1], "r²SCAN+rVV10": [11.3, 11.8, 12.2], "optB88-vdW": [12.8, 13.0, 13.1], "RPBE": [13.0, 13.1, 13.1], "range": [1.7, 1.3, 0.9], "range_without_RPBE": [1.7, 1.3, 0.9]}}}, "in_rev-vdW-DF2": {"apart": {"CH3CH(CH3)O*": "O to 1 Ti", "CH3C(CH3)O*": "C to 1 Ti; O to 1 Ti", "H*": "H to 1 Ti"}, "along_the_path": {"before": {"eV_against_the_top_on_the_structures_mesh": -1.34, "parting_C5–H6_Å": 1.13, "bonded": "O to 1 Ti"}, "top": {"eV_against_the_top_on_the_structures_mesh": 0.0, "parting_C5–H6_Å": 2.51, "bonded": "H to 1 Ti; O to 1 Ti"}, "after": {"eV_against_the_top_on_the_structures_mesh": -0.01, "parting_C5–H6_Å": 2.82, "bonded": "H to 1 Ti; O to 1 Ti"}}, "at_the_top": {"bonds_to_the_slab_Å": {"H6–Ti(s)": [1.81], "O11–Ti(s)": [2.15]}, "own_bonds_Å": {"C1–C5": 1.5, "C5–C7": 1.5, "C5–O11": 1.24}, "bader_charge_e": -0.6, "bader_charges_e": {"C1": 0.01, "C5": 0.93, "C7": 0.01, "O11": -1.18}, "work_function_eV": {"clean": 3.17, "with_it": 2.79}, "d_band_centre_of_the_bonded_atoms_when_clean_eV": 0.79, "largest_move_of_a_slab_atom_Å": 0.19, "wavenumbers_cm-1": "77i 48 68 92 112 128 149 201 361 392 514 547 578 785 858 890 1034 1044 1215 1313 1335 1368 1394 1398 1406 1427 1602 2924 2936 3002 3009 3038 3061", "structure_Å": "C1 0.00 0.00 3.26; H2 -0.05 0.42 4.28; H3 -0.78 -0.77 3.18; H4 -0.19 0.79 2.53; C5 1.35 -0.62 3.05; H6 0.33 -2.57 1.84; C7 1.87 -1.53 4.12; H8 2.70 -2.13 3.74; H9 1.08 -2.18 4.51; H10 2.24 -0.91 4.96; O11 2.08 -0.31 2.10; Ti(s) 0.30 -2.62 0.03; Ti(s) 1.97 -0.10 -0.03"}}, "notes": ["In RPBE the top lies below the reactants or the products, so the barrier is only the rise to the higher of those."], "run_times": ["a search for a fragment's poses with the learned potential PET-MAD (107 atoms): 1,323 s on 16 vCPUs (Intel Xeon).", "a search for a step's saddles with the learned potential PET-MAD (107 atoms): 1,999 s on 16 vCPUs (AMD EPYC).", "rev-vdW-DF2 search for a saddle and its ends in our DFT code, with the learned potential PET-MAD choosing the steps, 2 runs (107 atoms): 151 to 486 s each on 16 vCPUs (AMD EPYC, Intel Xeon).", "rev-vdW-DF2 relaxation of a slab in our DFT code (96 atoms): 72 s on 16 vCPUs (Intel Xeon).", "rev-vdW-DF2 single point on a slab in our DFT code, with a search for lower electronic states, 3 runs (96 to 107 atoms): 53 to 529 s each on 16 vCPUs (AMD EPYC, Intel Xeon).", "r²SCAN+rVV10 single point on a slab in our DFT code, with a search for lower electronic states, 2 runs (96 to 107 atoms): 141 to 271 s each on 16 vCPUs (AMD EPYC, Intel Xeon).", "optB88-vdW single point on a slab in our DFT code, with a search for lower electronic states, 2 runs (96 to 107 atoms): 53 to 126 s each on 16 vCPUs (AMD EPYC, Intel Xeon).", "RPBE single point on a slab in our DFT code, with a search for lower electronic states, 2 runs (96 to 107 atoms): 67 to 125 s each on 16 vCPUs (AMD EPYC, Intel Xeon).", "searches for saddles and their ends with a learned potential, and not DFT (107 atoms): 17 s on one shared H100.", "rev-vdW-DF2 force constants of an adsorbate by finite differences in our DFT code, 2 runs (107 atoms): 541 to 596 s each on 16 vCPUs (AMD EPYC)."]}